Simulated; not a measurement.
{"formula": "LaMg3P3", "space_group": "P6_3/mmc", "property": "dielectric response", "method": {"name": "r²SCAN perturbation theory, at 0 K", "program": "dft", "known_error": "In our tests against measurements, in r²SCAN, electronic permittivities of main-group and closed-shell compounds were typically 4% too high (65 crystals)."}, "notes": ["In our tests on crystals that have gaps under 1.5 eV and no Pb or Bi, the electronic permittivity was up to 40% off.", "The indices and the reflectance, at normal incidence, hold well below the gap and above the vibrations, and the polarisability is by Clausius and Mossotti's relation. A single permittivity is a mean over directions, and the single index and the reflectance follow from the mean electronic permittivity. The principal indices are listed lowest first, and the birefringence is their spread.", "Tensors have x along a and y in the plane of a and b, and a Born tensor is that of the atom at its site's listed position, with a row for each direction of the field. An element's sites are numbered in the structure's order.", "The listed frequencies are harmonic, at Γ and transverse, with each degenerate set given once, and a negative one is imaginary. Stability away from Γ wasn't calculated.", "The remaining notes are on the crystal's structure and ground state.", "The gap in r²SCAN is typically 20 to 30% too narrow, by our tests."], "caution": "Some of these results are doubtful; see the notes after them.", "values": {"static_permittivity": null, "electronic_permittivity": 8.18, "ionic_permittivity": null, "refractive_index": 2.86, "principal_refractive_indices": [2.806, 2.886, 2.886], "birefringence": 0.08, "reflectance_below_the_gap": 0.232, "electronic_polarisability_Å3_per_formula_unit": 27.8, "static_permittivity_tensor": null, "electronic_permittivity_tensor": [[8.33, 0, 0], [0, 8.33, 0], [0, 0, 7.87]], "born_charges_e": [{"site": "La", "mean": 3.75, "tensor": [[4.3, 0, 0], [0, 4.3, 0], [0, 0, 2.66]]}, {"site": "Mg1", "mean": 1.9, "tensor": [[1.86, 0, 0], [0, 1.86, 0], [0, 0, 1.98]]}, {"site": "Mg2", "mean": 1.98, "tensor": [[1.73, 0, 0], [0, 1.73, 0], [0, 0, 2.48]]}, {"site": "P1", "mean": -2.65, "tensor": [[-2.22, 0, 0], [0, -2.22, 0], [0, 0, -3.52]]}, {"site": "P2", "mean": -3.47, "tensor": [[-3.69, 0, 0], [0, -3.69, 0], [0, 0, -3.04]]}], "infrared_active_frequencies_cm-1": [-14, 75, 131, 178, 245, 259, 400, 406], "permittivity_that_each_adds": null, "other_optical_frequencies_cm-1": [40, 65, 80, 81, 128, 132, 133, 147, 221, 249, 260, 272, 273, 273, 348, 348, 406, 441], "highest_polar_longitudinal_frequency_cm-1": 441}, "structure": {"cell": {"a": 4.254, "c": 21.065}, "sites": [["La", "2a", 0, 0, 0], ["Mg", "2c", "1/3", "2/3", 0.25], ["Mg", "4f", "1/3", "2/3", 0.6322], ["P", "2d", "1/3", "2/3", 0.75], ["P", "4f", "1/3", "2/3", 0.0834]], "relaxed_in": "r²SCAN", "starting_structure": "a calculated one, made by putting other elements into a structure from the Materials Project or the Crystallography Open Database and relaxing it with the learned potential PET-OMat"}, "ground_state": {"method": "r²SCAN", "program": "dft", "energy_above_hull_meV_per_atom": 19, "magnetic_order": "none"}, "notes_on_the_results": {"notes": ["The static permittivity is too unsure to count as a result. A polar vibration, at 14i cm⁻¹, is too near zero to tell whether the crystal would distort, since for such a vibration a real frequency under 27 cm⁻¹ can't be told from an imaginary one. From the electrons and the real vibrations alone, the static permittivity would be 17.0 in the plane of a and b and 13.0 along c, with a mean of 15.6. That leaves out a polar vibration that came out imaginary or at zero, so a real crystal's value may be far higher for a field along that vibration's dipole.", "The lowest optical vibration's kinetic energy is 85% Mg and 14% P, and the highest one's 53% P and 47% Mg.", "By site, the lowest vibration's kinetic energy is 85% Mg1 and 14% P2.", "The structure's symmetry forbids piezoelectricity."]}, "run_times": {"this_property": ["r²SCAN DFPT Γ-point phonons, permittivity and Born charges with their ground state (14 atoms, 98 k-points, 200-point k-mesh for the density and further k-points of its own for the field's response): 65 s on 16 vCPUs (AMD EPYC).", "r²SCAN DFPT Γ-point phonons with their ground state (14 atoms, 200 k-points): 45 s on 16 vCPUs (AMD EPYC).", "Together these used 29 vCPU-minutes."]}}